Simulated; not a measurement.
{"formula": "LaGdO2I2", "space_group": "P4mm", "property": "band gap", "method": {"name": "HSE06, without phonons or spin–orbit coupling, but for the values that name the coupling", "program": "dft", "known_error": "In our tests on crystals other than halides to which it gave 4 to 6 eV, HSE06 missed 14 measured band gaps by 0.4 eV on average, nearly always too narrow, and 28 edges of absorption by as much, either way."}, "notes": ["Whether the gap is direct is judged in the zone of the magnetic cell, which is twice as large as the crystal's primitive cell and folds its bands.", "That is with the moments along c, and is only an estimate, since a magnet's band edges may be other states in the two methods.", "The remaining notes are on the crystal's structure and ground state.", "r²SCAN+rVV10 can choose the wrong magnetic order, or give one to a crystal that really has none."], "values": {"band_gap_eV": 4.51, "gap_type": "direct", "least_direct_gap_eV": 4.51, "band_gap_with_spin_orbit_eV": 4.14}, "structure": {"cell": {"a": 4.054, "c": 9.202}, "sites": [["La", "1a", 0, 0, 0], ["Gd", "1b", 0.5, 0.5, 0.2514], ["O", "2c", 0.5, 0, 0.1334], ["I", "1a", 0, 0, 0.4533], ["I", "1b", 0.5, 0.5, 0.7931]], "relaxed_in": "r²SCAN+rVV10", "starting_structure": "a calculated one from the Open Quantum Materials Database"}, "ground_state": {"method": "r²SCAN+rVV10", "program": "dft", "energy_above_hull_meV_per_atom": 13, "band_gap_eV": 3.59, "band_gap_with_spin_orbit_eV": 3.22, "magnetic_order": "antiferromagnetic"}, "notes_on_the_results": {"notes": ["The gap with spin–orbit coupling is HSE06's, less the 0.37 eV that the coupling takes from the gap in r²SCAN+rVV10 on this structure."]}, "run_times": {"this_property": ["HSE06 single point with band energies (12 atoms, 18 k-points, bands at 5 k-points, spin-polarised): 33 s on 16 vCPUs (Intel Xeon)."]}}